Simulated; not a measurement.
{"formula": "Ti2Co2In", "space_group": "Cmmm", "property": "relaxed structure and formation energy", "method": {"name": "r²SCAN", "program": "dft", "known_error": "On magnetic metals in our tests, it missed measured formation enthalpies by 0.08 eV per atom and volumes by 2% on average. Its competing phases and elements may have used any of our builds. Put on one zero, their energies agreed within 0.13 meV per atom in nine of ten, but about one magnetic run in fifty ended in another state."}, "notes": ["A learned potential took the relaxation's first steps, and DFT finished it. No distortion of lower symmetry was looked for, except any that an order of spins or orbitals brings, so the crystal may be unstable against one.", "The hull is built from a list of measured and predicted phases of these elements, in the same method. Most of those were relaxed by a learned potential and then loosely by DFT, which in a few left the potential's cell as it was.", "In our tests the cohesive energies of 22 transition metals missed by 0.4 eV per atom on average, and a compound carries its elements' errors in proportion.", "The states at the Fermi level are averaged over about 0.1 eV.", "The formation energy is relative to ω-Ti (lower in r²SCAN than its usual form), ferromagnetic fcc Co (lower in r²SCAN than its usual form) and tetragonal In.", "r²SCAN puts the magnetic metals Cr, Fe and Co too low in energy beside many of their compounds, so one that has been made can seem unstable, most of all where that element is among its competing phases. In our tests, the formation energies of CoSb, Co₂P, Zr₂Co, HfCo₂, FeGe, FeSi and Cr₃Si lay about 0.1 to 0.2 eV per atom above measured ones, but those of Pt's alloys with Cr or Fe (CrPt₃, FePt, FePt₃ and Fe₃Pt) lay about as far below.", "r²SCAN can give a metal moments that are too large, or that the real one lacks, and can choose the wrong order."], "caution": "Some of these results are doubtful; see the notes after them.", "values": {"formation_energy_eV_per_atom": -0.236, "energy_above_hull_meV_per_atom": 118, "cohesive_energy_eV_per_atom": 4.48, "band_gap_eV": 0.0, "states_at_fermi_level_per_eV_per_atom": 0.57, "unenhanced_sommerfeld_coefficient_mJ_per_K2_per_mol_of_atoms": 1.35, "density_g_per_cm3": 7.05, "volume_Å3_per_atom": 15.47, "magnetic_order": "antiferromagnetic", "kind_of_order_is_decided_in_this_method": true, "net_moment_μB_per_formula_unit": 0.0, "dimensions_of_bonding": 3, "is_polar": false, "nearest_neighbours_Å": {"Ti–Co": 2.48, "Co–In": 2.56}, "neighbours": {"Ti": "6 Co (4 at 2.48 and 2 at 2.54 Å), 4 Ti (2 at 2.97 and 2 at 3.18 Å) and 4 In at 3.22 Å", "Co": "6 Ti (4 at 2.48 and 2 at 2.54 Å), 2 Co at 2.52 Å and 1 In at 2.56 Å", "In": "2 Co at 2.56 Å (180° apart), 2 In at 2.97 Å and 8 Ti at 3.22 Å [distorted cuboctahedron]"}, "lowest_mixture_of_other_formulas": [{"formula": "Ti3Co4In", "space_group": "R-3m", "share_of_atoms": 0.457, "formation_energy_eV_per_atom": -0.358, "structure_is_by_analogy": true}, {"formula": "TiCo", "space_group": "Pm-3m", "share_of_atoms": 0.343, "formation_energy_eV_per_atom": -0.408, "structure_is_from": "the Materials Project"}, {"formula": "Ti2In5", "space_group": "P4/mbm", "share_of_atoms": 0.2, "formation_energy_eV_per_atom": -0.251, "structure_is_from": "the Materials Project"}], "energy_above_that_mixture_meV_per_atom": 118}, "structure": {"cell": {"a": 3.879, "b": 13.448, "c": 2.966}, "sites": [["Ti", "4i", 0, 0.1562, 0], ["Co", "4j", 0, 0.3098, 0.5], ["In", "2c", 0.5, 0, 0.5]], "relaxed_in": "r²SCAN", "before_relaxation": {"source": "a calculated one from the Alexandria database", "space_group": "Cmmm", "cell": {"a": 3.875, "b": 13.578, "c": 2.969}, "sites": [["Ti", "4i", 0, 0.1558, 0], ["Co", "4j", 0, 0.3098, 0.5], ["In", "2c", 0.5, 0, 0.5]]}}, "notes_on_the_results": {"notes": ["Another structure of this formula, one built by analogy with a form of Ti₂Ni₂In, in space group P4/mbm, lies 23 meV per atom below the crystal. That structure has a formation energy of −0.259 eV per atom and 14.6 Å³ per atom, and is listed with 10 atoms in its primitive cell. On its own mesh of k-points, that structure's gap is zero in r²SCAN."]}, "run_times": {"relaxation_and_ground_state": ["The learned potential PET-OMat, first guess at the structure, which DFT may not use (5 atoms): 6 s on 4 vCPUs (AMD EPYC).", "r²SCAN single point, 18 runs: from 5 s (5 atoms, 432 k-points, light settings) to 31 s (10 atoms, 216 k-points, spin-polarised, light settings) on 4 vCPUs (Intel Xeon), summing to 4.8 min.", "r²SCAN single point, 13 runs (10 atoms, spin-polarised): from 6 s (216 k-points, light settings) to 22 s (240 k-points, light settings) on 16 vCPUs, summing to 2.5 min.", "r²SCAN relaxation, 3 runs (spin-polarised): from 11 s (10 atoms, 252 k-points, 5 steps) to 14 s (5 atoms, 1,152 k-points, 4 steps) on 16 vCPUs, summing to 37 s.", "r²SCAN single point with band energies (10 atoms, 576 k-points, bands at 282 k-points, spin-polarised): 27 s on 16 vCPUs (Intel Xeon).", "Together these used 77 vCPU-minutes."]}}